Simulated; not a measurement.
{"formula": "Sc6Ga2O", "space_group": "Fm-3m", "property": "magnetic moments under pressure", "method": {"name": "r²SCAN, from cells of slightly less and more volume with the shape and atoms relaxed, at 0 K", "program": "dft", "known_error": "In our tests of r²SCAN on three strongly magnetic metals, the net moment's fall with pressure was within 12% of the measured one in two of them, but three times too small in YFe₂, and in 29 crystals whose d ln m/d ln V was 1 or more, another meta-GGA found no magnetic order in half, and typically differed by a factor of two in the rest."}, "notes": ["The remaining notes are on the crystal's structure and ground state.", "r²SCAN can give a metal moments that are too large, or that the real one lacks, and can choose the wrong order."], "values": {"log_moment_slope_with_log_volume": 0.72, "hydrostatic_bulk_modulus_GPa": 86.1}, "structure": {"cell": {"a": 8.753}, "sites": [["Sc", "24e", 0.2517, 0, 0], ["Ga", "8c", 0.25, 0.25, 0.25], ["O", "4a", 0, 0, 0]], "relaxed_in": "r²SCAN", "starting_structure": "a calculated one from the Alexandria database"}, "ground_state": {"method": "r²SCAN", "program": "dft", "energy_above_hull_meV_per_atom": 47, "magnetic_order": "ferromagnetic"}, "notes_on_the_results": {"notes": ["With 2% less and more volume (steps of 0.02 in ln V), and the shape and atoms relaxed, in the same magnetic order, the pressure changes by +1.79 and −1.66 GPa, which is a bulk modulus of 86.1 GPa.", "The integral of the spin density's size, which is 0.45 μB per atom, changes by −1.54% when squeezed and by +1.32% when stretched, so d ln m/d ln V is 0.72. The net moment changes by −0.049 and +0.040 μB per formula unit."]}, "run_times": {"this_property": ["r²SCAN relaxation in a fixed cell, 3 runs (9 atoms, 8×8×8 k-mesh, spin-polarised, 3 steps): 9 to 16 s each on 16 vCPUs (AMD EPYC), summing to 39 s."]}}